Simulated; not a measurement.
{"material": "amorphous SiO₂/largely crystalline HfO₂ with an oxide layer of 75% Al and 25% La", "family": "dipole layers between amorphous silica and largely crystalline hafnia", "design": {"dopant": "Al", "codopant": "La", "share": 25}, "added_cations_1e14_per_cm2": {"Al": 5.44, "La": 1.81}, "method": "Learned potentials made this structure. NEP89 quenched the two films, and PET-MAD relaxed them, and then, with every mass set to 25 u, melted the middle of the stack at 5000 K, held it at 3200 K for 4.5 ps, cooled it to 1400 K in 9 ps and then to 100 K, and relaxed it. r²SCAN at 500 eV (PAW, Γ point, dipole correction) then relaxed it for up to 12 steps, towards 0.12 eV/Å. Atoms tagged 0 stayed where the potentials put them, and those tagged 2 moved as one body. The undoped stacks' and crystalline oxides' values were calculated beforehand in the DFT code, with the same PAW files. A threshold shift is the vacuum step of a blank, which is the same stack with a layer of HfO₂, less this stack's.", "check_against_measurements": "This method missed its check: for six elements, differences between mean shifts were 0.32 V off, where 0.25 was allowed and predicting no change gives 0.44. That supports a large change's direction, and not its size. The other quantities are unchecked. Measured with Al alone, in other stacks: +40 mV for each 10¹⁴/cm² (Suarez-Segovia et al., IEEE Electron Device Letters), and +0.12 V for 0.56 nm of its oxide (Zheng et al., IEEE Transactions on Electron Devices, 2022).", "limits": "There is no silicon channel, gate metal or fixed charge, and the layer was put at the interface by hand. The potentials have no explicit long-range electrostatics. PET-MAD's energies favour large dipoles more than r²SCAN's do, so it probably exaggerates differences between layers. The slab's free faces can set its gap. The melt's height is fixed by an assumed volume for each oxide, which the added thickness mostly repeats.", "note": "This is one small glass. Its step scatters from glass to glass by 0.6 to 1.2 V, depending on the layer, so only the mean of many is a prediction. A state's shares are as the DFT code divides it among the atoms, and another division would give other shares.", "zero_of_the_shifts": "The blank only adds HfO₂ to HfO₂, which should shift nothing, yet its vacuum step lies 0.26 ± 0.05 V from that of the stack with no layer, for an unknown cause. So the zero of these shifts is unsure by about that much, and those from the blank were mostly more negative than the measured ones. This layer's mean shift is negative from the blank and positive from the stack with no layer, so the calculation doesn't show which way it moves a threshold.", "threshold_shift_of_all_cells_V": {"mean": -0.22, "standard_error": 0.081, "cells": 126, "mean_from_the_stack_with_no_layer": 0.052}, "r2SCAN": {"vacuum_step_hafnia_less_silica_eV": -1.805, "slab_gap_eV": 3.899, "highest_filled_state_shares": {"Si": 0.03, "O": 0.95, "Hf": 0.0, "La": 0.01, "Al": 0.0}, "lowest_empty_state_shares": {"Si": 0.0, "O": 0.4, "Hf": 0.6, "La": 0.0, "Al": 0.0}, "threshold_shift_V": 0.277, "largest_force_left_eV_per_angstrom": 0.117, "dopants": {"Al": {"effective_coordination_number": 4.41, "oxygen_bond_angstrom": 1.812, "share_of_its_oxygens_on_Si": 0.1, "share_of_its_oxygens_on_Hf": 0.9}, "La": {"effective_coordination_number": 5.1, "oxygen_bond_angstrom": 2.416, "share_of_its_oxygens_on_Si": 0.6, "share_of_its_oxygens_on_Hf": 0.5}}, "Si_O_Si_bridges": 44, "oxygens_on_one_Si": 9, "O_O_bonds": 0}, "structure_from_the_learned_potentials": {"cell_angstrom": [10.5, 10.5, 29.0], "elements": "Si O O O O O O O O O Si O Si O O Si Si Si O O O O Si O O O O O Si O O Si O O O Si Si O O O O O O O O Si O Si O O Si Si Si O Si Si Si Si O O Si O O Si O O O Si O O Si O O O Hf Hf Hf O O Hf Hf O O O O Hf O O O Hf O O Hf O O O Hf O O Hf Hf Hf O Hf O O O O Hf O Hf O O O Hf Hf O O O O Hf O Hf O Hf O O O O Hf O O O O O O O Hf O O O O Hf Hf O O O La O Al Al Al O Al O O O O Al O Al O La O", "tags": "10111111100010110000100100100100111111000100100010111111100011001100011121121111111122221112121212122121122122222111212221212212122211211121122211111111111111111111", "positions_angstrom": [[5.79, 3.617, 11.571], [1.604, 3.578, 8.746], [8.954, 1.597, 9.888], [0.37, 4.978, 10.41], [10.135, 7.042, 11.639], [8.134, 9.635, 9.921], [2.192, 3.162, 11.228], [5.606, 5.039, 10.781], [4.969, 9.588, 10.865], [5.848, 6.997, 9.108], [1.526, 3.075, 7.212], [8.261, 9.441, 5.481], [7.98, 9.753, 11.531], [1.726, 1.472, 7.147], [0.626, 7.21, 9.117], [0.302, 8.499, 12.152], [8.939, 3.014, 6.127], [4.393, 4.19, 7.154], [9.164, 0.213, 7.604], [5.529, 4.785, 6.096], [5.011, 9.598, 13.525], [5.599, 0.946, 6.31], [9.341, 0.075, 5.987], [0.03, 8.019, 13.895], [7.541, 5.536, 7.666], [2.897, 3.779, 6.549], [4.744, 2.53, 10.979], [0.413, 10.182, 5.725], [8.28, 0.438, 8.925], [1.932, 8.316, 12.387], [4.138, 5.215, 8.387], [7.196, 8.347, 6.113], [3.058, 5.565, 10.379], [9.295, 9.307, 12.372], [3.035, 0.735, 10.261], [8.491, 2.097, 11.401], [1.346, 8.652, 9.385], [6.551, 4.057, 15.439], [1.435, 9.415, 7.965], [3.192, 10.084, 6.077], [8.231, 4.339, 5.424], [6.872, 8.589, 12.065], [5.116, 2.912, 7.85], [6.744, 0.899, 8.64], [8.572, 6.562, 9.716], [7.1, 5.345, 6.106], [7.702, 2.66, 7.151], [7.386, 6.855, 8.609], [2.93, 8.558, 9.75], [7.171, 6.848, 5.426], [1.886, 4.381, 10.149], [4.653, 5.826, 9.756], [3.284, 1.919, 11.374], [5.463, 3.799, 13.123], [3.843, 9.905, 9.767], [10.148, 6.412, 10.14], [5.19, 8.732, 12.209], [1.708, 10.411, 6.708], [7.702, 8.119, 7.643], [9.097, 1.572, 5.336], [5.169, 3.629, 14.723], [1.991, 5.644, 13.009], [4.488, 10.1, 8.306], [6.295, 1.896, 7.448], [0.536, 9.285, 10.635], [3.221, 1.357, 12.888], [5.653, 8.899, 6.131], [4.717, 10.113, 6.696], [10.487, 3.394, 6.638], [9.685, 2.611, 12.332], [2.755, 7.065, 13.056], [4.318, 7.346, 12.357], [4.846, 6.075, 23.664], [4.573, 6.596, 16.763], [8.052, 5.208, 16.027], [6.284, 9.578, 22.138], [0.12, 2.712, 17.93], [1.646, 4.185, 18.064], [9.825, 4.116, 19.251], [7.736, 0.684, 19.485], [2.52, 7.86, 19.556], [3.857, 6.374, 19.403], [6.99, 4.929, 17.862], [6.495, 6.092, 20.046], [2.404, 6.077, 23.613], [1.034, 2.578, 22.132], [10.096, 9.577, 23.664], [5.17, 0.828, 21.846], [2.897, 7.386, 14.673], [5.186, 2.533, 18.449], [1.36, 6.04, 19.951], [10.418, 7.828, 21.85], [7.659, 7.9, 19.52], [5.171, 7.826, 21.851], [1.622, 6.09, 16.417], [10.42, 4.328, 21.848], [0.714, 7.837, 15.736], [2.404, 2.578, 23.606], [9.674, 4.3, 16.84], [8.95, 4.326, 23.241], [6.287, 2.577, 22.142], [7.978, 4.593, 19.563], [10.096, 6.077, 23.664], [0.193, 5.779, 18.04], [2.294, 10.342, 15.309], [5.17, 4.326, 21.85], [2.446, 0.825, 21.65], [8.996, 9.465, 19.076], [1.035, 6.078, 22.138], [2.404, 9.581, 23.611], [3.698, 4.325, 23.238], [7.655, 2.58, 23.62], [7.698, 4.323, 21.657], [10.47, 9.6, 16.504], [2.866, 4.462, 19.562], [3.98, 0.423, 14.524], [7.698, 0.833, 21.657], [1.264, 2.425, 19.945], [7.697, 7.827, 21.656], [4.845, 9.576, 23.662], [3.698, 0.826, 23.236], [9.019, 6.449, 19.184], [6.284, 6.076, 22.14], [7.02, 7.02, 15.359], [3.699, 7.826, 23.239], [7.654, 9.581, 23.611], [1.248, 9.639, 20.01], [2.448, 4.329, 21.652], [3.724, 9.431, 19.028], [8.949, 7.827, 23.24], [10.098, 2.576, 23.661], [10.418, 0.827, 21.846], [3.791, 1.173, 17.815], [4.508, 4.363, 18.245], [4.845, 2.575, 23.664], [3.865, 2.539, 19.918], [3.856, 4.499, 15.084], [2.518, 0.888, 19.51], [7.655, 6.078, 23.613], [9.031, 1.652, 18.426], [9.639, 6.841, 16.444], [2.447, 7.827, 21.656], [1.035, 9.577, 22.136], [8.95, 0.827, 23.24], [9.008, 5.114, 14.191], [1.039, 7.937, 18.118], [1.102, 0.666, 18.002], [8.347, 7.142, 13.459], [0.504, 2.174, 15.906], [5.773, 7.828, 16.332], [0.156, 9.549, 18.384], [5.388, 6.004, 18.355], [7.324, 3.23, 11.276], [4.81, 10.168, 17.811], [6.368, 7.675, 18.023], [6.577, 9.552, 20.103], [7.659, 0.765, 11.98], [4.876, 2.072, 15.16], [0.982, 0.533, 16.169], [5.05, 9.447, 16.244], [3.268, 5.983, 15.76], [6.248, 0.712, 18.134], [0.463, 3.885, 13.699], [6.735, 2.674, 19.87]]}, "structure_after_r2SCAN": {"cell_angstrom": [10.5, 10.5, 29.0], "elements": "Si O O O O O O O O O Si O Si O O Si Si Si O O O O Si O O O O O Si O O Si O O O Si Si O O O O O O O O Si O Si O O Si Si Si O Si Si Si Si O O Si O O Si O O O Si O O Si O O O Hf Hf Hf O O Hf Hf O O O O Hf O O O Hf O O Hf O O O Hf O O Hf Hf Hf O Hf O O O O Hf O Hf O O O Hf Hf O O O O Hf O Hf O Hf O O O O Hf O O O O O O O Hf O O O O Hf Hf O O O La O Al Al Al O Al O O O O Al O Al O La O", "tags": "10111111100010110000100100100100111111000100100010111111100011001100011121121111111122221112121212122121122122222111212221212212122211211121122211111111111111111111", "positions_angstrom": [[5.828, 3.67, 11.589], [1.604, 3.578, 8.746], [8.961, 1.597, 9.873], [0.392, 5.026, 10.502], [10.204, 7.186, 11.704], [8.163, 9.619, 9.889], [2.198, 3.156, 11.206], [5.612, 5.015, 10.715], [5.092, 9.549, 10.825], [5.848, 6.997, 9.108], [1.526, 3.075, 7.212], [8.261, 9.441, 5.481], [8.053, 9.762, 11.496], [1.726, 1.472, 7.147], [0.66, 7.242, 9.198], [0.493, 8.668, 12.058], [8.939, 3.014, 6.127], [4.393, 4.19, 7.154], [9.164, 0.213, 7.604], [5.529, 4.785, 6.096], [5.09, 9.584, 13.459], [5.599, 0.946, 6.31], [9.341, 0.075, 5.987], [0.476, 8.621, 13.783], [7.541, 5.536, 7.666], [2.897, 3.779, 6.549], [4.759, 2.534, 11.166], [0.413, 10.182, 5.725], [8.28, 0.438, 8.925], [2.104, 8.218, 12.095], [4.138, 5.215, 8.387], [7.196, 8.347, 6.113], [3.062, 5.574, 10.379], [9.429, 9.466, 12.277], [3.128, 0.732, 10.244], [8.477, 2.089, 11.374], [1.426, 8.666, 9.373], [6.516, 3.921, 15.612], [1.435, 9.415, 7.965], [3.192, 10.084, 6.077], [8.231, 4.339, 5.424], [7.032, 8.578, 12.109], [5.116, 2.912, 7.85], [6.744, 0.899, 8.64], [8.606, 6.584, 9.71], [7.1, 5.345, 6.106], [7.702, 2.66, 7.151], [7.386, 6.855, 8.609], [3.015, 8.537, 9.687], [7.171, 6.848, 5.426], [1.89, 4.397, 10.145], [4.656, 5.847, 9.744], [3.276, 1.903, 11.375], [5.63, 4.028, 13.146], [3.921, 9.885, 9.777], [10.157, 6.48, 10.227], [5.358, 8.694, 12.162], [1.708, 10.411, 6.708], [7.702, 8.119, 7.643], [9.097, 1.572, 5.336], [5.183, 3.72, 14.674], [2.143, 5.698, 13.073], [4.488, 10.1, 8.306], [6.295, 1.896, 7.448], [0.67, 9.44, 10.578], [3.105, 1.248, 12.842], [5.653, 8.899, 6.131], [4.717, 10.113, 6.696], [10.487, 3.394, 6.638], [9.659, 2.612, 12.313], [2.924, 7.096, 12.915], [4.5, 7.295, 12.246], [5.04, 6.617, 23.474], [4.712, 6.996, 16.642], [7.926, 5.294, 15.82], [6.479, 10.12, 21.948], [0.268, 3.22, 17.728], [1.756, 4.67, 17.802], [9.99, 4.642, 19.044], [7.892, 1.206, 19.303], [2.676, 8.369, 19.372], [4.01, 6.89, 19.29], [7.036, 5.32, 17.752], [6.675, 6.614, 19.872], [2.598, 6.619, 23.423], [1.229, 3.119, 21.942], [10.291, 10.119, 23.474], [5.364, 1.37, 21.656], [3.124, 7.623, 14.48], [5.39, 3.092, 18.233], [1.499, 6.566, 19.732], [10.613, 8.369, 21.66], [7.814, 8.428, 19.337], [5.365, 8.368, 21.661], [1.929, 6.685, 16.439], [10.614, 4.87, 21.658], [1.188, 8.453, 15.639], [2.598, 3.12, 23.416], [9.718, 4.764, 16.639], [9.145, 4.868, 23.051], [6.482, 3.119, 21.953], [8.15, 5.105, 19.387], [10.291, 6.618, 23.474], [0.303, 6.307, 17.747], [2.337, 10.42, 15.352], [5.364, 4.868, 21.66], [2.64, 1.367, 21.461], [9.153, 9.989, 18.953], [1.23, 6.62, 21.948], [2.599, 10.123, 23.421], [3.892, 4.867, 23.048], [7.85, 3.122, 23.43], [7.892, 4.864, 21.467], [10.51, 10.106, 16.384], [2.94, 4.924, 19.351], [4.04, 0.424, 14.425], [7.892, 1.374, 21.467], [1.484, 3.003, 19.744], [7.891, 8.369, 21.466], [5.04, 10.118, 23.472], [3.892, 1.367, 23.046], [9.134, 6.976, 18.87], [6.479, 6.618, 21.95], [7.094, 7.178, 15.376], [3.894, 8.367, 23.05], [7.849, 10.122, 23.421], [1.416, 10.183, 19.834], [2.642, 4.87, 21.462], [3.886, 9.957, 18.856], [9.144, 8.368, 23.05], [10.293, 3.118, 23.471], [10.613, 1.368, 21.656], [3.995, 1.686, 17.629], [4.578, 4.879, 18.105], [5.04, 3.116, 23.475], [4.064, 3.039, 19.72], [4.004, 4.715, 15.126], [2.728, 1.411, 19.31], [7.85, 6.62, 23.423], [9.203, 2.148, 18.249], [10.004, 7.381, 16.053], [2.642, 8.368, 21.466], [1.229, 10.119, 21.946], [9.145, 1.368, 23.051], [8.914, 5.368, 14.066], [1.2, 8.523, 17.943], [1.273, 1.202, 17.82], [8.798, 7.671, 13.858], [0.648, 2.594, 15.667], [5.887, 8.204, 16.21], [0.292, 10.089, 18.228], [5.5, 6.492, 18.261], [7.328, 3.227, 11.243], [5.002, 10.677, 17.652], [6.482, 8.172, 17.884], [6.722, 10.082, 19.91], [7.644, 0.759, 11.943], [4.796, 2.16, 14.89], [1.075, 0.954, 16.016], [5.17, 9.84, 16.111], [3.451, 6.272, 15.662], [6.436, 1.226, 17.927], [0.396, 4.069, 13.511], [6.918, 3.191, 19.689]]}, "run_times": ["melt and quench of 2 cells with the learned potential PET-MAD, 64 runs (164 atoms): 3,128 to 5,920 s each on 4 vCPUs (AMD EPYC).", "r²SCAN relaxation, 128 runs (164 atoms): 128 to 1,549 s each on 16 vCPUs (AMD EPYC, Intel Xeon).", "HSE06 single point, 4 runs (164 atoms): 584 to 747 s each on 16 vCPUs (Intel Xeon)."]}